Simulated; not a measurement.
{"title": "A matched pair for the selective deposition of Mo: MoCl₅, with benzaldehyde as the inhibitor, on W(110) and on Si₃N₄", "precursor": "MoCl₅ [molybdenum pentachloride]", "inhibitor": "benzaldehyde", "co-reactant": "H₂ [hydrogen]", "series": ["Selective deposition: each precursor, after benzaldehyde, on two surfaces. The first is bare W(110), and the second is amorphous Si₃N₄ with 4.3 NH₂ and 4.3 NH per nm²", "Selective deposition: MoCl₅ [molybdenum pentachloride], after each inhibitor, on two surfaces. The first is bare W(110), and the second is amorphous Si₃N₄ with 4.3 NH₂ and 4.3 NH per nm²"], "method": "Plane-wave PAW DFT, on periodic slabs. Learned potentials quenched any glass and proposed the poses and paths, and r²SCAN+rVV10 refined the lowest, so it gives the structures, bond lengths and charges. The other functionals' energies are single points on those structures, with hybrids only where the slab has a gap. A lower pose or path may exist, and only a few sorts of first reaction were searched. On a layer those were up to three sorts at what is left of the surface, and one attack on the inhibitor.", "known_errors": "Such calculations failed our test of whether they predict a measured selectivity. A kinetic rule, which we fixed beforehand, turned their energies into a call of growth on one surface, on the other, or with no selectivity. It was right for 22 of 50 published cases (44%), where always saying “no selectivity” is right for 25. Of the 25 selective cases it got 6 and had 3 backwards, and it called 9 of the other 25 selective. Where all the functionals agreed it was right for 19 of 38. On 24 further cases it got 11, as does that same guess. This tests the slabs, the energies and that rule together, and says nothing of any one energy's accuracy. The simpler comparisons of rates that are given here weren't tested themselves, and neither they nor the methods' agreement should be read as a forecast of whether or where a film grows. Each surface is one small, ideal patch, which is taken to stay as it is. A rate is that of the most reactive site that was found, however scarce, so a face with few such sites can seem as reactive as one with many. Steps, grain boundaries, dirt, later reactions, the precursor's decomposition in the gas and the growth of nuclei are left out, so a ratio of first steps' rates isn't a film's selectivity. This method's transition states missed our check against measurements: r²SCAN+rVV10 put 18 of 19, mostly of small molecules on silicon and metals, lower against the gas than experiments do, and was off by 0.38 eV on average (76% of their mean size, or 3.7 decades in a rate at 250 °C), and rev-vdW-DF2 by 0.30 eV (59%). A second check judged r²SCAN+rVV10's mean errors by pass marks that we fixed beforehand. Its measurements are mostly of small molecules, and its desorptions mostly of weakly bound ones, near 200 K. The 55 free-energy barriers to desorption from metals were 22% off, mostly too high, which passes, but is no better than guessing one value for all (rev-vdW-DF2 was 30% off, mostly too low, and misses). Without Au and Ag r²SCAN+rVV10's error is 32%, which would miss. The 31 on bare oxides and graphite were 18% off, which passes (rev-vdW-DF2 was 29% off, and misses). The 20 prefactors of desorption were 1.5 decades off, mostly too high, which only just passes, but is no better than guessing one value for all. The 16 free-energy barriers to a first reaction on metals were 26% off, mostly too low, which misses (rev-vdW-DF2 was 26% off, mostly too low, and misses). The 14 free-energy barriers to a layer's decomposition on metals were 51% off, mostly too high, which misses, and is no better than guessing one value for all (rev-vdW-DF2 was 50% off, and misses). The worst was four times too high, in a perfect layer that left its fragments no free site, and 3 more layers gave no value. The 10 chances that a precursor reacts at a collision were 4.2 decades off, too high in 8, which misses, and is no better than guessing one value for all (rev-vdW-DF2 was 4.0 decades off, too high in 8, and misses). About half of those references are our estimates from the dose that saturates a face, whereas the calculation is for its best site. The 12 chances that H₂ or CH₄ reacts at a collision with a metal were 1.6 decades off, too high in 12, which passes (rev-vdW-DF2 was 1.0 decades off, too high in 10, and passes). The 43 full layers' densities were 27% off, which misses. On metals the outcome was right for 42 of 43 molecules that react on heating, and 18 of 27 that leave whole, which misses. Another 5 of its slowest cases hadn't ended. No rate was checked for a precursor of Mo, Ru or Hf, on a native oxide, or for any precursor on a layer. The Si₃N₄ slab isn't in its lowest form. The values here count from the slab as it was prepared, unless they say otherwise.", "definitions": "Energies are electronic ones, in eV, with no zero-point term. A binding energy, a top and a reaction energy count from the surface and the molecule apart, and are negative where they lie lower. A reaction's top is its highest saddle, or what stands in for one, and its products may lie higher still. Its barrier is that top above the whole molecule's bound state, as it's given. No barrier was searched between that state and the gas or a path's start, so the desorption barrier is taken as the binding's size. A reaction's values are those of the site where its path was followed, and its product may lie lower at another. A table of the fastest reaction's rates takes each method's own fastest at each temperature. But on a layer each reaction's way in from the gas was followed too, and gives the top where it's the harder step. A layer's loss counts from the intact layer, with any co-reactant apart. It's that of one of the better-held molecules, so a weaker one may go sooner, and the last ones later. A method that has no value for it is given r²SCAN+rVV10's in the fates. Those and the uptakes are a freshly dosed layer's, before any co-reactant. A star marks what is bound to the surface, and ·H a molecule or ligand that has taken up a hydrogen.", "rates": {"about": "Rates are by transition-state theory, from each named method's energies on r²SCAN+rVV10's structures, with a value for each temperature. The spread is the range of the methods' logarithms. rev-vdW-DF2 and optB88-vdW are close kin, so their agreement shows little. Gases are ideal, with their translation, rigid rotation, symmetry number and spin. Calculated vibrations are r²SCAN+rVV10's harmonic ones, of the whole molecule and of the surface's light atoms that it engages. A small imaginary one counts as real, and any under 50 cm⁻¹ is raised to that. Vibrations from the clean face are r²SCAN+rVV10's harmonic ones for the same sort of state without the inhibitor, so they leave out any entropy that crowding takes. Estimated vibrations come from a rule of ours, which turns a gas's rigid motions into soft vibrations and is fitted to calculated ones, so their prefactors are only typical ones. On 919 calculated states, most of them outside that fit, it misses the free energy's thermal part by 12% on average (about 13-fold in a rate at 280 °C), and by far more with bulky ligands, so it's shifted to match a like calculated state where there is one. Every site is taken to cover 0.2 nm², to match the calculated one, to ignore its neighbours and to trap each molecule that strikes it while it's empty. Desorption follows from that by detailed balance. “At once” marks a constant over kT/h, about 10¹³ s⁻¹, where this theory fails and no spread is given. A reaction's rate is how fast an unreacted site is converted for good, if that were its only reaction. A product can fall back until its by-product leaves, or until a further step uses it up, which is assumed to take a second. Only the time that a site spends unreacted is counted, so a rate can exceed that step's. A layer's group that leaves as a molecule counts as lost only once it's in the gas. An H atom that splits off an arriving molecule on a metal is assumed not to return. The rate includes the wait for a molecule, so it can't exceed the collisions, and methods that all reach that limit may still differ on the barrier. Tunnelling, other conformers and a weakly bound molecule's free gliding are left out, so the spread isn't the whole error. These are single steps on an ideal face, and not rates of growth.", "celsius": [250, 400, 550], "pressures_Pa": {"inhibitor": 100, "co-reactant": 100}}, "surfaces": {"W(110)": {"is": "bare W(110)", "work_function_eV": {"r²SCAN+rVV10": 4.99}}, "Si₃N₄": {"is": "amorphous Si₃N₄ with 4.3 NH₂ and 4.3 NH per nm²", "note": "This is one patch of 1.2 nm² of one glass, whose sites differ from each other and from other patches'. Its top has tetrahedra that share an edge, which may be unusually reactive.", "slab's_band_edges_from_the_vacuum_eV": {"r²SCAN+rVV10": {"highest_filled": -4.53, "lowest_empty": -0.76}, "HSE06-D3(BJ)": {"highest_filled": -5.15, "lowest_empty": -0.75}}}}, "precursor_on_the_clean_surfaces": {"W(110)": {"cell": "1.13 nm², 64 atoms before the gas, 3×3 k-points and 510 eV", "doubts": ["Some of these results are doubtful; see the notes after them."], "whole_molecule": {"held_by": "4 bonds between its Mo and the face's W and 6 bonds between its Cl and the face's W", "shortest_distances_Å": {"its Mo to the face's W": 2.74, "its Cl to the face's W": 2.42}, "its_most_stretched_bond": "Mo–Cl, by 18%", "bader_charge_of_the_bound_molecule_e": -1.73, "binding_energy_eV": {"r²SCAN+rVV10": -6.79, "rev-vdW-DF2": -6.19, "optB88-vdW": -6.05, "spread": "0.74 eV (11%)"}, "vibrations": "calculated", "desorption": {"log10_prefactor_per_second_at_400_C": 18.0, "log10_rate_constant_per_second": {"r²SCAN+rVV10": [-46.1, -31.8, -22.7], "rev-vdW-DF2": [-40.3, -27.3, -19.1], "optB88-vdW": [-39.0, -26.3, -18.2], "spread": [7.1, 5.5, 4.5]}}}, "fastest_reaction_by_r²SCAN+rVV10_at_400_C": {"equation": "MoCl₅ → MoCl₄* + Cl*", "doubts": ["Some of these results are doubtful; see the notes after them."], "sort": "scission of its Mo–Cl bond", "lengths_at_its_top_Å": {"Mo–Cl, parting": 2.69}, "bader_charge_of_the_gas's_atoms_at_its_end_e": -1.92, "vibrations": "calculated", "log10_prefactor_per_second_at_400_C": 12.5, "notes_on_the_results": {"doubts": ["By r²SCAN+rVV10 at 400 °C its product mostly falls back, so its rate rests on the assumed further step, and would be higher if that is quicker, as when its parts move apart on the metal or one of them desorbs."]}}, "notes_on_the_results": {"doubts": ["The search for poses also met a reacted state (MoCl₅ → MoCl₃* + Cl* + Cl*) at about -7.4 eV in r²SCAN+rVV10, below the bound molecule and every product on the surface that is given. No path to it is given, so the molecule may be held more firmly than these values and rates suggest."]}}, "Si₃N₄": {"cell": "1.16 nm², 105 atoms before the gas, 1×1 k-points and 510 eV", "doubts": ["Some of these results are doubtful; see the notes after them."], "whole_molecule": {"held_by": "1 bond between its Mo and the face's N and 2 hydrogen bonds between its Cl and the face's H", "shortest_distances_Å": {"its Mo to the face's N": 1.88, "its Cl to the face's H": 2.08}, "its_most_stretched_bond": "Mo–Cl, by 10%", "bader_charge_of_the_bound_molecule_e": -0.68, "binding_energy_eV": {"r²SCAN+rVV10": -2.49, "rev-vdW-DF2": -2.27, "optB88-vdW": -2.47, "HSE06-D3(BJ)": -2.83, "spread": "0.56 eV (22%)"}, "vibrations": "calculated", "desorption": {"log10_prefactor_per_second_at_400_C": 18.3, "log10_rate_constant_per_second": {"r²SCAN+rVV10": [-4.3, 0.8, 3.9], "rev-vdW-DF2": [-2.2, 2.4, 5.2], "optB88-vdW": [-4.1, 0.9, 4.1], "HSE06-D3(BJ)": [-7.5, -1.8]}}}, "fastest_reaction_by_r²SCAN+rVV10_at_400_C": {"equation": "N–H* + MoCl₅ → N–MoCl₄* + HCl", "sort": "exchange of its Cl with the face's N–H", "lengths_at_its_top_Å": {"N–H, parting": 3.25, "Mo–Cl, parting": 3.53, "Mo–N, forming": 1.92}, "vibrations": "calculated", "log10_prefactor_per_second_at_400_C": 12.4, "notes_on_the_results": {"doubts": ["At its path's end the HCl has given its proton to another atom, so its desorption energy includes its forming again."]}}, "other_reactions": [{"equation": "MoCl₅ → MoCl₅*, with new covalent bonds", "notes_on_the_results": {"doubts": ["At 400 °C its product mostly falls back."]}}], "notes_on_the_results": {"doubts": ["One of the face's protons moved to, or well towards, another atom under the bound molecule. The binding includes that, and no barrier to it was searched for."]}}}, "inhibitor_on_the_clean_surfaces": {"W(110)": {"cell": "1.13 nm², 64 atoms before the gas, 3×3 k-points and 540 eV", "whole_molecule": {"held_by": "1 bond between its O and the face's W and 12 bonds between its C and the face's W", "shortest_distances_Å": {"its O to the face's W": 1.97, "its C to the face's W": 2.17}, "its_most_stretched_bond": "O–C, by 14%", "bader_charge_of_the_bound_molecule_e": -1.85, "binding_energy_eV": {"r²SCAN+rVV10": -4.88, "rev-vdW-DF2": -4.23, "optB88-vdW": -3.87, "spread": "1.01 eV (21%)"}, "vibrations": "calculated", "desorption": {"log10_prefactor_per_second_at_400_C": 19.6, "log10_rate_constant_per_second": {"r²SCAN+rVV10": [-27.5, -16.9, -10.3], "rev-vdW-DF2": [-21.2, -12.1, -6.3], "optB88-vdW": [-17.8, -9.4, -4.1], "spread": [9.7, 7.5, 6.2]}}}, "fastest_reaction_by_r²SCAN+rVV10_at_400_C": {"equation": "benzaldehyde → C₇H₅O* + H*, by C–H scission", "doubts": ["Some of these results are doubtful; see the notes after them."], "sort": "scission of one of its C–H bonds", "lengths_at_its_top_Å": {"C–H, parting": 1.7}, "bader_charge_of_the_gas's_atoms_at_its_end_e": -2.62, "barrier_eV": {"r²SCAN+rVV10": 0.68, "rev-vdW-DF2": 0.62, "optB88-vdW": 0.66, "spread": "0.06 eV (9%)"}, "top_eV": {"r²SCAN+rVV10": -4.19, "rev-vdW-DF2": -3.61, "optB88-vdW": -3.21, "spread": "0.98 eV (23%)"}, "reaction_energy_eV": {"r²SCAN+rVV10": -5.31, "rev-vdW-DF2": -4.61, "optB88-vdW": -4.22, "spread": "1.09 eV (21%)"}, "vibrations": "calculated", "log10_prefactor_per_second_at_400_C": 13.3, "notes_on_the_results": {"doubts": ["By r²SCAN+rVV10 at 400 °C its H could return within a second, so its rate holds only if that H is carried off.", "A path with a saddle 0.32 eV lower was passed over, for its poorer product or its other stages.", "Its reaction energy is that of a lower form of the product, to which no way was calculated."]}}, "log10_rate_of_the_fastest_reaction_per_site_per_second": {"r²SCAN+rVV10": [5.3, 5.3, 5.3], "rev-vdW-DF2": [5.3, 5.3, 5.3], "optB88-vdW": [5.3, 5.3, 5.3], "spread": [0.0, 0.0, 0.0]}}, "Si₃N₄": {"cell": "1.16 nm², 105 atoms before the gas, 1×1 k-points and 540 eV", "whole_molecule": {"held_by": "1 hydrogen bond between its O and the face's H", "shortest_distances_Å": {"its O to the face's H": 2.09}, "bader_charge_of_the_bound_molecule_e": -0.05, "binding_energy_eV": {"r²SCAN+rVV10": -0.83, "rev-vdW-DF2": -0.73, "optB88-vdW": -0.89, "HSE06-D3(BJ)": -0.89, "ωB97M-V": -0.85, "spread": "0.16 eV (19%)"}, "vibrations": "calculated", "desorption": {"log10_prefactor_per_second_at_400_C": 16.9, "log10_rate_constant_per_second": {"r²SCAN+rVV10": [10.3, 11.8, 12.7], "rev-vdW-DF2": [11.3, 12.6, "at once"], "optB88-vdW": [9.8, 11.4, 12.4], "HSE06-D3(BJ)": [9.8, 11.4, 12.4], "ωB97M-V": [10.2, 11.7, 12.6], "spread": [1.2, null]}}}, "fastest_reaction_by_r²SCAN+rVV10_at_400_C": {"equation": "benzaldehyde → C₇H₆O*, with new covalent bonds", "doubts": ["Some of these results are doubtful; see the notes after them."], "sort": "a reaction in which the face's Si–N bond parts", "lengths_at_its_top_Å": {"Si–N, parting": 1.84, "O–Si, forming": 2.38, "C–N, forming": 1.65}, "bader_charge_of_the_gas's_atoms_at_its_end_e": -0.48, "barrier_eV": {"r²SCAN+rVV10": 1.16, "rev-vdW-DF2": 1.11, "optB88-vdW": 1.23, "HSE06-D3(BJ)": 1.21, "ωB97M-V": 1.21, "spread": "0.12 eV (10%)"}, "top_eV": {"r²SCAN+rVV10": 0.33, "rev-vdW-DF2": 0.38, "optB88-vdW": 0.34, "HSE06-D3(BJ)": 0.32, "ωB97M-V": 0.36, "spread": "0.06 eV (18%)"}, "reaction_energy_eV": {"r²SCAN+rVV10": -1.45, "rev-vdW-DF2": -1.25, "optB88-vdW": -1.35, "HSE06-D3(BJ)": -1.54, "ωB97M-V": -1.54, "spread": "0.29 eV (20%)"}, "vibrations": "calculated", "log10_prefactor_per_second_at_400_C": 11.0, "notes_on_the_results": {"doubts": ["By r²SCAN+rVV10 at 400 °C its product mostly falls back, so its rate rests on the assumed further step, and would be higher if that is quicker.", "Its reaction energy is that of a lower form of the product, to which no way was calculated."]}}, "log10_rate_of_the_fastest_reaction_per_site_per_second": {"r²SCAN+rVV10": [-5.1, -5.2, -6.9], "rev-vdW-DF2": [-5.7, -6.7, -7.4], "optB88-vdW": [-5.2, -5.9, -6.9], "HSE06-D3(BJ)": [-3.8, -4.7], "ωB97M-V": [-5.3, -4.7, -6.3]}, "other_reactions": [{"equation": "N–H* + benzaldehyde → N–(benzaldehyde·H)*", "r²SCAN+rVV10": {"reaction_energy_eV": -1.02}, "notes_on_the_results": {"doubts": ["At 400 °C its product mostly falls back."]}}, {"equation": "NH₂* + benzaldehyde → N=C₇H₆* + H₂O", "doubts": ["Some of these results are doubtful; see the notes after them."], "r²SCAN+rVV10": {"top_eV": 0.79, "reaction_energy_with_the_by_product_in_the_gas_eV": -0.1}, "notes_on_the_results": {"doubts": ["Its saddle is very loose, or another motion's."]}}]}}, "inhibitor_layers": {"W(110)": {"form": "a layer of C₇H₅O from benzaldehyde, held by O–W and C–W bonds (benzaldehyde → C₇H₅O* + ½ H₂)", "molecules_in_the_cell": 3, "molecules_per_nm2": 2.0, "height_Å": 2.9, "bonds_to_the_face": {"O–W": {"for_each_molecule": 1.7, "mean_Å": 2.11}, "C–W": {"for_each_molecule": 10.7, "mean_Å": 2.39}}, "share_of_the_face_hidden_from_above": 0.83, "widest_opening_with_one_missing_Å": 6.6, "energy_of_adding_the_first_eV": {"r²SCAN+rVV10": -4.11, "rev-vdW-DF2": -3.63, "optB88-vdW": -3.33, "spread": "0.78 eV (19%)"}, "loss_by_H₂": {"equation": "C₇H₅O* + H₂ → benzaldehyde + H* (one of its paths)", "doubts": ["Some of these results are doubtful; see the notes after them."], "top_eV": {"r²SCAN+rVV10": 0.56, "rev-vdW-DF2": 0.66, "optB88-vdW": 0.76, "spread": "0.20 eV (36%)"}, "note": "In r²SCAN+rVV10 its top is crossed far faster than this, and the rate is set by the escape of what leaves.", "reaction_energy_with_the_by_product_adsorbed_eV": {"r²SCAN+rVV10": -0.75, "rev-vdW-DF2": -0.51, "optB88-vdW": -0.39, "spread": "0.36 eV (48%)"}, "reaction_energy_with_the_by_product_in_the_gas_eV": {"r²SCAN+rVV10": 3.06, "rev-vdW-DF2": 2.86, "optB88-vdW": 2.71, "spread": "0.35 eV (11%)"}, "vibrations": "calculated", "log10_rate_per_molecule_per_second": {"r²SCAN+rVV10": [-23.6, -14.3, -9.8], "rev-vdW-DF2": [-19.1, -12.5, -8.5], "optB88-vdW": [-17.4, -11.4, -7.6], "spread": [6.2, 2.9, 2.2]}, "notes_on_the_results": {"doubts": ["The layer is crowded, in that its weakest molecule gains 0.3 eV less than a lone one in r²SCAN+rVV10. Any one molecule's loss can relieve that, so a fast loss may only thin the layer."]}}}, "Si₃N₄": {"form": "a layer of C₇H₇O from benzaldehyde, held by C–N bonds, in place of some of the face's H (benzaldehyde + H* → C₇H₇O*)", "molecules_in_the_cell": 5, "molecules_per_nm2": 4.3, "height_Å": 5.8, "bonds_to_the_face": {"C–N": {"for_each_molecule": 1.0, "mean_Å": 1.44}}, "hydrogen_bonds": {"the face's N–H to its O": {"for_each_molecule": 0.4, "mean_Å": 2.0}, "its O–H to the face's N": {"for_each_molecule": 0.4, "mean_Å": 1.89}}, "share_of_the_face_hidden_from_above": 0.97, "widest_opening_from_above_Å": 1.0, "widest_opening_with_one_missing_Å": 2.8, "energy_of_adding_the_first_eV": {"r²SCAN+rVV10": -1.0, "rev-vdW-DF2": -0.89, "optB88-vdW": -0.98, "HSE06-D3(BJ)": -1.19, "ωB97M-V": -1.1, "spread": "0.30 eV (30%)"}, "notes_on_the_results": {"doubts": ["By r²SCAN+rVV10 this form wouldn't be taken up in 100 s at 100 Pa and then stay for a second, between 100 and 300 °C, so the layer may not form."]}}}, "precursor_on_a_full_layer": {"W(110)": {"cell": "1.48 nm², with 123 atoms in the slab and its layer, 2×2 k-points and a cutoff of 540 eV", "whole_molecule": {"held_by": "bonding of its Cl to the face's W", "shortest_distances_Å": {"its Cl to the face's W": 2.51}, "height_of_its_Mo_above_the_undisturbed_layer's_highest_heavy_atom_Å": 2.6, "bader_charge_of_the_bound_molecule_e": -0.75, "binding_energy_eV": {"r²SCAN+rVV10": -2.39, "rev-vdW-DF2": -1.79, "optB88-vdW": -1.92, "spread": "0.60 eV (25%)"}, "vibrations": "estimated", "desorption": {"log10_prefactor_per_second_at_400_C": 18.7, "log10_rate_constant_per_second": {"r²SCAN+rVV10": [-3.6, 4.5], "rev-vdW-DF2": [2.1, 5.8, 8.2], "optB88-vdW": [1.0, 4.9, 7.4]}}}, "fastest_reaction_by_r²SCAN+rVV10_at_400_C": {"equation": "[C₇H₅O]* + MoCl₅ → Cl* + [C₇H₅O]MoCl₄*, where the inhibitor's group is in square brackets", "doubts": ["Some of these results are doubtful; see the notes after them."], "sort": "an attack at the O that anchors the inhibitor, with a ligand going to the face's W", "lengths_at_its_top_Å": {"Mo–Cl, parting": 2.37, "Mo–O, forming": 2.21}, "barrier_eV": {"r²SCAN+rVV10": 1.36, "rev-vdW-DF2": 0.99, "optB88-vdW": 1.02, "spread": "0.37 eV (27%)"}, "top_eV": {"r²SCAN+rVV10": -1.03, "rev-vdW-DF2": -0.8, "optB88-vdW": -0.9, "spread": "0.23 eV (22%)"}, "reaction_energy_eV": {"r²SCAN+rVV10": -2.45, "rev-vdW-DF2": -1.93, "optB88-vdW": -1.99, "spread": "0.52 eV (21%)"}, "vibrations": "estimated", "log10_prefactor_per_second_at_400_C": 13.2, "notes_on_the_results": {"doubts": ["By r²SCAN+rVV10 at 400 °C its product mostly falls back, so its rate rests on the assumed further step, and would be higher if that is quicker."]}}, "log10_rate_of_the_fastest_reaction_per_site_per_second": {"r²SCAN+rVV10": [-0.4, 1.0, 0.4], "rev-vdW-DF2": [1.7, -0.2, -2.7], "optB88-vdW": [1.1, 0.2, -2.3], "spread": [2.1, 1.2, 3.1]}, "other_reactions": [{"equation": "MoCl₅ → MoCl₄* + Cl*, where the product has changes beyond this equation (1 C–Cl bond formed with an inhibitor's C)", "doubts": ["Some of these results are doubtful; see the notes after them."], "r²SCAN+rVV10": {"top_eV": -0.96, "reaction_energy_eV": -1.12}, "notes_on_the_results": {"doubts": ["At 400 °C its product mostly falls back.", "Its saddle wasn't followed down to the reactants and the products.", "The search moved inhibitors by up to 2.6 Å across the face, and the energies include that. No barrier to those moves was calculated, so the layer may block more than this shows.", "Other bonds changed too, or an inhibitor was pushed up, and the energies include that."]}}]}, "Si₃N₄": "It wasn't calculated, since this layer isn't shown to stay at any of these temperatures, by any of the methods."}, "precursor_on_a_layer_with_one_molecule_missing": {"W(110)": {"cell": "1.48 nm², with 110 atoms in the slab and its layer, 2×2 k-points and a cutoff of 540 eV", "not_searched": ["No further reaction was searched, since in the learned potential the precursor reacts freely with the face itself."], "whole_molecule": {"held_by": "bonding of its Mo to the face's W and bonding of its Cl to the face's W", "shortest_distances_Å": {"its Cl to the face's W": 2.43, "its Mo to the face's W": 2.68}, "height_of_its_Mo_above_the_undisturbed_layer's_highest_heavy_atom_Å": -0.2, "bader_charge_of_the_bound_molecule_e": -1.77, "binding_energy_eV": {"r²SCAN+rVV10": -6.75, "rev-vdW-DF2": -6.18, "optB88-vdW": -6.08, "spread": "0.67 eV (10%)"}, "vibrations": "estimated", "desorption": {"log10_prefactor_per_second_at_400_C": 18.7, "log10_rate_constant_per_second": {"r²SCAN+rVV10": [-45.6, -31.3, -22.2], "rev-vdW-DF2": [-40.1, -27.0, -18.7], "optB88-vdW": [-39.1, -26.2, -18.1], "spread": [6.5, 5.1, 4.1]}}}, "fastest_reaction_by_r²SCAN+rVV10_at_400_C": {"equation": "MoCl₅ → MoCl₄* + Cl*", "doubts": ["Some of these results are doubtful; see the notes after them."], "sort": "scission of its Mo–Cl bond", "lengths_at_its_top_Å": {"Mo–Cl, parting": 3.01}, "barrier_eV": {"r²SCAN+rVV10": 0.35, "rev-vdW-DF2": 0.35, "optB88-vdW": 0.35, "spread": "0.00 eV (0%)"}, "top_eV": {"rev-vdW-DF2": -5.83, "optB88-vdW": -5.73}, "reaction_energy_eV": {"r²SCAN+rVV10": -6.71, "rev-vdW-DF2": -6.14, "optB88-vdW": -6.1, "spread": "0.61 eV (9%)"}, "vibrations": "from the clean face and estimated", "log10_prefactor_per_second_at_400_C": 13.2, "notes_on_the_results": {"doubts": ["By r²SCAN+rVV10 at 400 °C its product mostly falls back, so its rate rests on the assumed further step, and would be higher if that is quicker, as when its parts move apart on the metal or one of them desorbs."]}}, "log10_rate_of_the_fastest_reaction_per_site_per_second": {"r²SCAN+rVV10": [0.0, 0.2, 0.4], "rev-vdW-DF2": [0.1, 0.3, 0.4], "optB88-vdW": [0.6, 0.7, 0.7], "spread": [0.6, 0.5, 0.3]}, "other_reactions": [{"equation": "MoCl₅ → its products* (Mo–Cl parted)", "doubts": ["Some of these results are doubtful; see the notes after them."], "r²SCAN+rVV10": {"reaction_energy_eV": -6.62}, "notes_on_the_results": {"doubts": ["No barrier was found.", "At 400 °C its product mostly falls back.", "That nothing hinders its way from the gas is the learned potential's finding alone."]}}]}, "Si₃N₄": "It wasn't calculated, since this layer isn't shown to stay at any of these temperatures, by any of the methods."}, "comparison": {"about": "These are calculated steps on ideal slabs, and no forecast of whether or where a film grows, even where the methods agree. A rule that we built on such steps called 22 of 50 published cases of selective deposition rightly (44%), where always saying “no selectivity” gets 25. What follows comes from the same states as the rates above. The precursor's uptake is how often an empty site gains it for at least a second. Where the bound molecule stays that long, every collision is assumed to count, less any that a calculated saddle before that state turns back. Otherwise it's the collisions times the chance of its likeliest reaction that leaves its central atom there. It has a range where a product can fall back or carry that atom off, or where the whole molecule, if it ignored its neighbours, would fill most sites but leaves within a second, as the further step that uses that state up takes a second or no time. Where r²SCAN+rVV10 has a by-product leave within that second, its calculated exit is the further step, and gives no range. By our own criterion the inhibitor stays where a lone molecule takes the layer's form within 100 s at 100 Pa, and then can't return to the gas within a second. A form that loses an H to a metal, or an acidic one to a bare metallic nitride's N or a metal's adsorbed O (whose hop to the metal is assumed), stays instead unless it's over 0.2 eV uphill in free energy, with that H adsorbed or gone as H₂ at 0.1 Pa, and always where we lack the H's energy. The layer is then taken to be complete, unless heat removes one of its molecules, or takes one over the top of a scission on a metal (other than a β hydrogen's), within a second, which may only thin it, and the precursor then has no rate. Nor has it where a form that wouldn't last crosses such a top, or loses one of two fragments other than H, sooner than it returns to the gas. Otherwise, where no form stays the surface is taken to be clean, though a few molecules may still break there, and where only another form does, whose layer wasn't calculated, the precursor has no rate. A layer is full by our own cut-off on what a further molecule gains, and a missing molecule's site is as it was before the inhibitor came. Further bonds, cross-links and reactions of a molecule's leftover ligands are left out, and only a few sorts of loss were searched. A form that has given off a by-product is assumed not to return, though on a hydroxylated oxide it might, by taking a neighbouring OH's proton.", "the_inhibitor's_fate": {"W(110)": {"note": "These leave out its decomposition, which has no calculated rate.", "r²SCAN+rVV10": ["stays unless it decomposes", "stays unless it decomposes", "stays unless it decomposes"], "rev-vdW-DF2": ["stays unless it decomposes", "stays unless it decomposes", "stays unless it decomposes"], "optB88-vdW": ["stays unless it decomposes", "stays unless it decomposes", "stays unless it decomposes"]}, "Si₃N₄": {"r²SCAN+rVV10": ["doesn't stay", "doesn't stay", "doesn't stay"], "rev-vdW-DF2": ["doesn't stay", "doesn't stay", "doesn't stay"], "optB88-vdW": ["doesn't stay", "doesn't stay", "doesn't stay"], "HSE06-D3(BJ)": ["doesn't stay", "doesn't stay", "doesn't stay"], "ωB97M-V": ["reacts too slowly to stay", "doesn't stay", "doesn't stay"]}}, "log10_of_the_precursor's_uptake_on_W(110)_over_that_on_Si₃N₄": {"without the inhibitor": {"r²SCAN+rVV10": [0.0, 0.1, 0.5], "rev-vdW-DF2": [0.0, 0.5, "0.4 to 1.4"], "optB88-vdW": [0.0, 0.0]}}, "at_400_C": {"the inhibitor": "By r²SCAN+rVV10, on W(110) the inhibitor stays unless it decomposes, and on Si₃N₄ it doesn't stay. On W(110) one more molecule would still lower the free energy, by about 0.5 eV, so a real layer may be denser, and may block better. On W(110) no rate is given for the layer's loss by heat.", "without the inhibitor": "By r²SCAN+rVV10, on W(110) the precursor binds by 6.8 eV and stays, and is assumed to be taken up at every collision, which is an upper limit, as any barrier on its way in is left out. On Si₃N₄ the precursor is taken up by reacting (N–H* + MoCl₅ → N–MoCl₄* + HCl), at about 10^4 s⁻¹. On Si₃N₄ that uptake is an empty site's, but most sites hold the whole molecule, and so react at about 10^2 s⁻¹. Its calculated uptake is within tenfold on the two by all 3 methods. It's over 1 s⁻¹ on both by all 3 methods."}}, "run_times": {"about": "Measured hours of all the calculations that this pair draws on, most of which other records share. A card is a GPU.", "programs": ["dft", "dft", "PET-MAD-S 1.6.0", "simple-dftd3 1.7"], "r²SCAN+rVV10": {"core_hours": 1282.0}, "rev-vdW-DF2": {"core_hours": 140.52}, "optB88-vdW": {"core_hours": 184.85}, "HSE06-D3(BJ)": {"core_hours": 6.22, "card_hours": 0.12}, "ωB97M-V": {"core_hours": 15.18, "card_hours": 0.12}, "searches, and other runs": {"core_hours": 340.84, "card_hours": 0.28}}}